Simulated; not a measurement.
{"formula": "LaAgTe2", "space_group": "P2_1/c", "property": "orbital make-up of the electronic states", "method": {"name": "r²SCAN+rVV10, with Löwdin's projections of the states", "program": "our DFT code", "known_error": "In our tests on 61 crystals, our DFT code and VASP agreed within 0.05 eV on a centre and 1 point on a share nine times in ten, but another choice of orbitals often changes a share by 10 to 60% of itself, and typically moves a centre by 0.1 eV, or by 0.3 for an early metal's d and 0.7 for a metal's p."}, "notes": ["Our DFT code projects the states on free atoms' orbitals, made orthogonal by Löwdin's method, and our own script averages over energy, so counts and shares are approximate.", "A shell's centre is the mean energy of the middle 80% of its filled states, over all its element's atoms, and its marks are the means around their 10% and 90% points. Its count includes its share of the bonds, so a formally empty shell has one too.", "Energies are from the valence-band top, and states are counted down to −12 eV, or −17 for La 5d, Te 5s and Te 5p. A shell may have gaps between its marks, so its centre is a mean and needn't be a level. Weight in a distant band can pull a mark far out, and the centre too.", "The shares of the highest filled and the lowest empty state are means over any states that are degenerate with them. Those within 0.3 eV can differ, since a flatter band nearby can outweigh that state.", "The rest of the states lies in shells that aren't named, such as most elements' outer s, or in no orbital, as between the atoms. Most metals' empty p shells aren't projected on, so their neighbours' counts and shares take in part of that weight.", "The d shell of La is wide enough to take in part of the neighbours' states, so its weight in the filled states can be too high.", "The f shell of La is empty in the free atom, so its count is mixed in from other states, and its weight in the filled states depends much on the projection.", "r²SCAN puts the empty f levels of La too low, so their share of the lowest empty states can be too high.", "These states are calculated without spin–orbit coupling, which would split Te 5p.", "The remaining notes are on the crystal's structure and ground state.", "r²SCAN+rVV10 puts Cu's and Ag's filled d levels too high, so such a compound's gap is typically 0.6 to 1.1 eV too narrow, and can close.", "With spin–orbit coupling a gap in r²SCAN+rVV10 is usually too narrow, so it needn't be nearer the real one than the gap without."], "structure": {"cell": {"a": 7.352, "b": 8.204, "c": 7.942, "beta": 96.54}, "sites": [["Ag", "4e", 0.066, 0.1635, 0.0402], ["La", "4e", 0.3036, 0.5429, 0.2008], ["Te", "4e", 0.1125, 0.6023, 0.7891], ["Te", "4e", 0.4302, 0.225, 0.9986]], "relaxed_in": "r²SCAN+rVV10", "starting_structure": "a calculated one from the Alexandria database"}, "values": {"filled_shells": {"Ag 4d": {"electrons_per_atom": 9.9, "centre_eV": -4.44, "lower_mark_eV": -5.2, "upper_mark_eV": -2.8}, "La 5d": {"electrons_per_atom": 1.9, "centre_eV": null, "lower_mark_eV": null, "upper_mark_eV": -1.0}, "La 4f": {"electrons_per_atom": 0.2, "centre_eV": -1.43, "lower_mark_eV": -4.2, "upper_mark_eV": -0.5}, "Te 5s": {"electrons_per_atom": 1.7, "centre_eV": -10.9, "lower_mark_eV": -11.3, "upper_mark_eV": -9.0}, "Te 5p": {"electrons_per_atom": 4.6, "centre_eV": -2.35, "lower_mark_eV": -4.7, "upper_mark_eV": -0.8}}, "shares_within_0.3_eV_of_the_valence_band_top_percent": {"Te 5p": 77, "La 5d": 8, "Ag 4d": 7, "La 4f": 4, "Te 5s": 1, "the rest": 3}, "shares_within_0.3_eV_of_the_conduction_band_bottom_percent": {"La 5d": 54, "Te 5p": 9, "La 4f": 8, "Te 5s": 5, "Ag 4d": 2, "the rest": 22}, "shares_of_the_highest_filled_state_percent": {"Te 5p": 79, "Ag 4d": 8, "La 5d": 7, "La 4f": 3, "Te 5s": 1, "the rest": 2}, "shares_of_the_lowest_empty_state_percent": {"La 5d": 58, "Te 5s": 7, "Te 5p": 6, "La 4f": 3, "Ag 4d": 2, "the rest": 24}}, "ground_state": {"method": "r²SCAN+rVV10", "program": "our DFT code", "energy_above_hull_meV_per_atom": 6, "magnetic_order": "none"}, "notes_on_the_results": {"notes": ["Part of La 5d lies far down, among the s bands, which pull its lower mark down to −9.0 eV, and can pull its centre too, which comes out at −2.87 eV, so neither is given as a value."]}, "run_times": {"this_property": ["Our DFT code, r²SCAN+rVV10 single point with density of states (16 atoms, 4×4×4 k-mesh, 392-point k-mesh for the density of states): 1.7 min on 16 vCPUs (AMD EPYC)."]}}